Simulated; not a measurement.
{"film": "amorphous In–Ga–Zn oxide (In:Ga:Zn = 3:1:1)", "defect": "one added H", "method": "Plane-wave PAW DFT in VASP 6.6.1, with the potentials In_d, Ga_d_GW, Zn, O and H, at 450 eV, in a periodic amorphous cell of about 72 metal atoms, made self-consistent at the one k-point (¼, ¼, ¼). Each run begins with a rough one in PBEsol, which in a charged cell gives a BRMIX warning, as it starts from neutral atoms. Every run is a single point at a structure that r²SCAN relaxed in our DFT code, in a cell that a learned potential had quenched. A defect's structure is a minimum from a search about one site. It needn't be the lowest there, nor its charge the stable one. The cell has one defect for about 100 O, and a uniform background cancels any charge. Its O are matched to the perfect film's by the least movement, which also names any vacant site, and a distance from the defect is from the nearest of that site and its H. r²SCAN and LAK are meta-GGAs, and HSE06 is a screened hybrid. A shift is a core electron's binding energy, as XPS sees it, less its element's mean in the perfect cell. An initial-state shift has no hole, and is that of the depth of r²SCAN's 1s level, for the metals too. A shift with the hole comes from the cost in total energy of taking an electron from one atom's O 1s, In 3d, Ga 2p or Zn 2p shell and out of the cell, while the valence electrons relax, without spin, and the atoms and the other core electrons are held. That cost less the 1s level's depth is set against its mean over eight O, or two atoms of that metal, drawn at random from the perfect cell, and the difference is added to the initial-state shift. A defect's cell is aligned with the perfect one on the levels of the half of the atoms that lie furthest from the defect. The atoms described are any hydroxyl's O, the nearest metal to any H on metal and, where electrons are trapped, the nearby metal or pair of metals whose spheres gain most s electrons in r²SCAN. Beside an H, those must also match the metals that hold the electrons in our DFT code. If that leaves no O or no metal, the most changed one is added, which is that within 4 Å whose 1s level the defect moves most, up or down. In, Ga and Zn count as bonded to O within 2.65, 2.35 and 2.5 Å, and to H within 2.45, 2.2 and 2.25, and H to O within 1.3.", "film's_making": "The film is modelled by 8 cubic, periodic and stoichiometric cells of 168 atoms, with no surface and no hydrogen of their own. A learned potential cooled each from a melt, at 10 K/ps from 1,900 to 700 K, at no pressure. r²SCAN relaxed the cells to zero pressure, though a cube keeps a shear stress of about 1 GPa, and aged them: it put a vacancy (neutral, and +2) or a proton at each O, or a hydride beside each metal atom, relaxed, undid that and relaxed again, and kept any form that was over 0.04 eV lower with no O–O or metal–metal bond. A wider search can still find lower ones. A sputtered or ALD film isn't made so, and its structure may differ.", "known_errors": "An initial-state shift can have the wrong sign beside a defect: in our first 450 or so defects, r²SCAN's hole added 0.4 to 1.0 eV at a hydroxyl, and took 0.3 to 1.0 eV from a metal with trapped electrons, 0.2 ± 0.1 from a hydride's metal and 0.1 ± 0.2 from an O beside a vacancy. Beside a charged defect that was alone, with no free carriers, the shifts would be roughly 0.2 eV higher for each positive charge and lower for each negative one, which can be 100% of them, and that isn't added. The few drawn atoms leave the zero of the shifts with a hole unsure by about 0.04 eV, or 8% of a shift of 0.5 eV. In five defects' cells, a cutoff of 600 eV or four k-points moved r²SCAN's shifts by at most 0.01 eV, or 2% of their mean size. Between gases, such shifts were within about 5% of those of PySCF with all electrons, though each metal had only two or three gases. No larger cell was tried, and no second code has repeated a film.", "lab_check": "Against hydroxyls' measured O 1s shifts in eight crystalline hydroxides and oxyhydroxides, r²SCAN's were 14% (0.16 eV) off on average, mostly too small, which passes our bar of 25%. LAK's and HSE06's were 12% off. In amorphous InGaZnO₄, ZnGa₂O₄ and ZnAl₂O₄, seven separations of O 1s from a metal's line, less the same in that metal's own oxide, were 92% (0.23 eV) off in r²SCAN, which misses that bar, though the sources themselves scatter by 0.1 to 0.3 eV. The shifts of metal–metal bonds in GaSe and InSe had the right sign and were 33% too small, but are too few for a test. No shift at a vacancy or a hydride was checked.", "series": "XPS shifts: added H atoms in amorphous In–Ga–Zn oxide (In:Ga:Zn = 3:1:1)", "cell": {"name": "cell 2, site 106", "atoms_with_no_defect": "In42 Ga14 Zn14 O98", "side_Å": 12.91, "film's_density_g/cm³": 6.27}, "charge": "−1", "hydrogen_is": "H on metal", "atoms_within_4_Å_of_the_defect_or_described_below,_by_their_numbers_in_this_cell,_xyz_in_Å": "H 168: 0.00 0.00 0.00; In 35: -1.29 -1.47 -0.01; In 9: 0.43 1.85 0.70; O 83: -1.09 2.42 -0.62; O 158: 2.54 -0.38 0.98; In 23: 2.46 0.15 -1.33; O 81: 0.34 -2.76 0.41; O 99: 0.41 0.94 2.65; O 165: -2.79 -0.20 -0.55; In 26: -0.73 1.44 -2.41; O 86: 0.91 0.14 -2.76; O 121: 1.90 2.16 -0.80; O 164: -1.03 -1.41 2.44; In 8: 1.17 -1.09 2.59; O 152: -0.75 -2.20 -2.07; O 106: -2.49 1.35 1.79; O 157: 2.42 -2.03 -1.17; Ga 48: 0.83 -3.01 -1.48; In 29: -1.58 0.51 3.40; O 124: -2.24 0.11 -3.30", "about_this_form": ["This form came from a search for H on metal, which usually isn't the lowest at this charge: in r²SCAN a hydroxyl beside a metal–metal bond is often lower.", "The film doesn't go back once this defect is undone, so its changes include a lasting rearrangement."], "atoms": [{"line": "O 1s of atom 165", "is": "the most changed O within 4 Å", "neighbours_(and_how_many_O_each_metal_has)": "Ga at 1.82 Å (5 O), In at 2.04 Å (5 O), In at 2.12 Å (6 O)", "from_the_defect_Å": 2.85, "in_the_perfect_film": "Ga at 1.84 Å (5 O), In at 2.06 Å (6 O), In at 2.15 Å (6 O)", "moved_from_there_Å": 0.19, "initial-state_shift_in_r²SCAN_eV": -0.39, "of_which_the_change_from_the_perfect_film_eV": -0.44, "shift_with_the_hole_eV": {"r²SCAN": -0.16, "LAK": -0.16, "HSE06": -0.18}}, {"line": "In 3d of atom 35", "is": "the nearest metal to an H on metal", "neighbours": "O at 2.04, 2.12, 2.23, 2.25 and 2.46 Å; H at 1.96 Å; nearest metal Ga at 3.00 Å", "from_the_defect_Å": 1.96, "in_the_perfect_film": "O at 2.06, 2.11, 2.20, 2.24, 2.28 and 2.51 Å; nearest metal Ga at 3.00 Å", "moved_from_there_Å": 0.19, "initial-state_shift_in_r²SCAN_eV": -0.09, "of_which_the_change_from_the_perfect_film_eV": -0.04, "shift_with_the_hole_eV": {"r²SCAN": -0.26, "LAK": -0.25, "HSE06": -0.29}}], "other_atoms_within_4_Å": {"columns": "the atom (and its neighbours), its distance from the defect in Å, its initial-state shift in r²SCAN, and the change in that from the perfect film, in eV", "rows": ["In 9 (5 O and 1 H, was 6 O) 2.03 -0.06 0.08", "O 83 (In3) 2.72 -0.68 -0.01", "O 158 (In4) 2.75 0.19 0.03", "In 23 (5 O) 2.80 -0.08 -0.28", "O 81 (In2Ga, was In3Ga) 2.81 -0.31 -0.17", "O 99 (In4) 2.84 -0.17 0.04", "In 26 (5 O) 2.90 0.03 0.01", "O 86 (In3, was In4) 2.91 -0.37 -0.41", "O 121 (In4) 2.99 -0.32 -0.06", "O 164 (In4) 2.99 0.03 0.11", "In 8 (6 O, was 7 O) 3.04 0.20 -0.04", "O 152 (In2Ga) 3.11 -0.58 -0.13", "O 106 (In3) 3.35 -0.84 -0.02", "O 157 (In3Ga) 3.37 0.01 -0.12", "Ga 48 (5 O) 3.45 -0.37 -0.11", "In 29 (6 O) 3.78 -0.39 0.04", "O 124 (In2Ga2) 3.99 -0.12 -0.08"]}, "initial-state_shifts_in_r²SCAN_of_the_cell's_98_O": {"mean_change_from_the_perfect_film_of_the_12_within_4_Å_eV": -0.1, "greatest_eV": {"here": 0.83, "at_the_same_sites_in_the_perfect_film": 0.88}, "number_over_+0.8_eV": {"here": 2, "at_the_same_sites_in_the_perfect_film": 1}}, "rough_addition_to_the_shifts_beside_the_defect_if_it_were_alone,_with_no_background_or_free_carriers,_as_a_point_charge_in_the_film's_calculated_static_permittivity_eV": -0.19, "mean_seconds_for_one_hole_on_16_vCPUs,_with_the_last_two_starting_from_r²SCAN's_orbitals": {"the start in PBEsol": 240, "r²SCAN": 432, "LAK": 510, "HSE06": 2782}, "run_times": ["r²SCAN ground state, with core levels and field gradients, in VASP, 2 runs (168 to 169 atoms): 664 to 895 s each on 16 vCPUs (AMD EPYC).", "single points with a core hole in r²SCAN, then LAK, then HSE06, in VASP, 2 runs (169 atoms): 3,556 to 4,376 s each on 16 vCPUs (AMD EPYC, Intel Xeon).", "LAK ground state, with core levels and field gradients, in VASP (169 atoms): 900 s on 16 vCPUs (Intel Xeon).", "HSE06 ground state, with core levels and field gradients, in VASP (169 atoms): 3,233 s on 16 vCPUs (Intel Xeon)."]}